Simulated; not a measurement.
{"formula": "YMg", "space_group": "Pm-3m", "property": "shifts of the vibrations at Γ with pressure", "method": {"name": "harmonic modes at Γ, from force constants by perturbation theory in r²SCAN, in cells with 2% less and more volume, with the shape and atoms relaxed", "program": "The DFT code, with our own scripts for the modes and their slopes", "known_error": "In our only test on a metal, Sb, the slope was nearly twice the measured one, while in 14 insulators without moments, half of 62 measured slopes, all under 10 cm⁻¹ per GPa, were met within 0.4."}, "notes": ["A Grüneisen parameter is −d ln ν/d ln V, and a slope is that times the frequency over the bulk modulus, both at zero pressure and 0 K.", "In our tests on 20 non-magnetic metals in r²SCAN, 1.5 times the k-points along each axis changed the highest line's Grüneisen parameter by 3% or less in 18, and by 10 and 14% in the other two.", "In our tests, two codes' Grüneisen parameters differed by up to 0.15 for lines above 170 cm⁻¹, and mostly by up to 0.4 for those from 90 to 150, and none under 90 was compared.", "The k-points can move a metal's low modes far: in our tests a denser mesh raised one by half in one metal, and made a large imaginary one real in another."], "caution": "Some of these results are doubtful; see the notes after them.", "structure": {"cell": {"a": 3.815}, "sites": [["Y", "1a", 0, 0, 0], ["Mg", "1b", 0.5, 0.5, 0.5]], "relaxed_in": "r²SCAN", "starting_structure": "a measured one from the Crystallography Open Database"}, "values": {"highest_mode_slope_cm-1_per_GPa": 6.8, "highest_mode_gruneisen_parameter": 1.3, "least_gruneisen_parameter_of_modes_from_50_cm-1": 1.3, "modes": [{"frequency_cm-1": 229, "symmetry": "T1u", "allowed_in": "infrared", "gruneisen_parameter": 1.3, "slope_cm-1_per_GPa": 6.8, "kinetic_energy_and_motion": "Mg 79%, Y 21%"}], "bulk_modulus_GPa": 44}, "measured": ["Measured: bulk modulus 42 GPa (Voigt average from measured stiffnesses)."], "ground_state": {"method": "r²SCAN", "program": "dft", "energy_above_hull_meV_per_atom": 0, "magnetic_order": "none"}, "notes_on_the_results": {"notes": ["If it's really a metal, free electrons largely hide the infrared lines.", "A separate calculation of its harmonic spectrum, by frozen waves, found no imaginary mode at its own wavevectors."]}, "run_times": {"this_property": ["r²SCAN relaxation in a fixed cell, 3 runs (2 atoms, 4,000 k-points, 1 step): 6 to 9 s each on 4 vCPUs (AMD EPYC), summing to 23 s.", "r²SCAN DFPT Γ-point phonons with their ground state, 3 runs (2 atoms, 3,456 k-points): 18 to 21 s each on 16 vCPUs (AMD EPYC), summing to 59 s.", "Together these used 17 vCPU-minutes."]}}